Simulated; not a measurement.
{"fragment": "CH3CC", "formula": "C3H3", "face": "Ru(10-11)", "about": "Part of a network of reactions for the thermal atomic layer deposition of Ru on itself. The slab was cut from the crystal at rev-vdW-DF2's lattice (a = 2.711, c = 4.276 Å), and is 6.5 Å thick, with its lowest 50% of atoms held. In rev-vdW-DF2 its surface energy is 10% above that of the lowest face that was tried, (0001). In rev-vdW-DF2's tests of this slab with Cl, CO and an adatom, a finer k-mesh than the energies' moved an energy of adsorption by up to 0.02 eV (1.0%), a wider cell (where the site was the same) by 0.008 eV (0.4%), and more held layers by 0.09 eV (4.8%), where the percentages are of those energies' mean size.", "method": "Plane-wave PAW DFT. rev-vdW-DF2 made the structures and vibrations, from starts that learned potentials proposed, and r²SCAN+rVV10, optB88-vdW and RPBE are single points on those structures. optB88-vdW is close kin to rev-vdW-DF2, so their agreement shows little, and RPBE has no dispersion, so it binds large fragments too weakly. A star marks what is adsorbed. Each fragment is alone in its cell on a clean face, where a film that grows is crowded and rough. Energies are electronic, with no zero-point energy unless they say so. The slab is Ru56, with its lowest 28 atoms held, in a cell of 0.93 nm² by 22.5 Å, with a dipole correction. Its k-mesh is 2×2 shifted for structures and 3×3 for energies, which are extrapolated from a Gaussian smearing of 0.2 eV. Each energy had a search for lower electronic states. rev-vdW-DF2's also tested for a magnet, and the other methods have spin only where it found one. Free molecules and solids were relaxed in rev-vdW-DF2 too, in cells and meshes of their own, and each method has one cutoff for them and the slab. Atoms count as bonded within 1.22 times the sum of their covalent radii plus 0.1 Å, and hollows of different stacking aren't told apart. Wavenumbers are with the slab held still, so by the reduced mass the stretch of a bond to one of its atoms is too low, by up to about half where that atom is much the lighter.", "search": "The learned potential PET-MAD relaxed 112 starts, which were made by docking it at random sites. It then tried 64 changes to the lowest. Another learned potential relaxed 144 more starts. DFT relaxed 3 of the proposed structures.", "known_errors": ["Against 9 binding energies of H, O and small molecules on Ru, Rh and Ir, derived from measurements, the mean absolute error was 0.33 eV (29% of the mean size) in rev-vdW-DF2, 0.49 (43%) in r²SCAN+rVV10, 0.33 (29%) in optB88-vdW and 0.29 (25%) in RPBE. In rev-vdW-DF2, all of them were too strong. RPBE's error is mostly that of NH₃ and two alkanes, which it binds too weakly or not at all. In rev-vdW-DF2, 7 differences between them of over 0.2 eV (0.61 on average) were 25% off, and 100% had the right sign. So rev-vdW-DF2 missed our pass mark (0.2 eV and 25%, with differences under 50% off and 85% right in sign). Trends between faces are barely tested. No measured case had a halogen, a precursor or a large ligand, or was on Mo or a compound.", "A random 75 early fragments were searched again, about three times as hard and from another seed. In rev-vdW-DF2 that found a state over 0.1 eV lower (3% of a mean formation energy) in 6 of them, by at most 0.8 eV. The larger ones among them had had about 50 to 65 starts on PET-MAD, where later ones have 112."], "formation_energy_eV": {"reaction": "3 CH4(g) → CH3CC* + 4.5 H2(g)", "rev-vdW-DF2": 1.81, "r²SCAN+rVV10": 2.04, "optB88-vdW": 1.91, "RPBE": 2.8, "range": "0.99 eV, 46% of their mean size (0.23 eV without RPBE)", "signs": "agree"}, "in_rev-vdW-DF2": {"bonded": "C to 4 Ru; C to 2 Ru", "bonds_to_the_slab_Å": {"C1–Ru(s)": [2.06, 2.08, 2.27, 2.27], "C2–Ru(s)": [2.1, 2.13]}, "own_bonds_Å": {"C1–C2": 1.38, "C2–C3": 1.49, "C3–H4": 1.1, "C3–H5": 1.1, "C3–H6": 1.1}, "bader_charge_e": -0.64, "bader_charges_e": {"C1": -0.51, "C2": -0.28, "C3": 0.06, "H4": 0.03, "H5": 0.03, "H6": 0.03}, "work_function_eV": {"clean": 5.2, "with_it": 4.78}, "d_band_centre_of_the_bonded_atoms_when_clean_eV": -1.38, "largest_move_of_a_slab_atom_Å": 0.12, "wavenumbers_cm-1": "124 133 152 265 287 342 345 492 895 956 1020 1339 1406 1419 1422 2923 2978 3020", "poses_and_their_eV_above_it_on_the_structures_mesh": [["C to 4 Ru; C to 2 Ru", 0.0], ["C to 4 Ru; C to 2 Ru", 0.03], ["C to 4 Ru; C to 2 Ru", 0.09]], "structure_Å": "C1 0.00 0.00 0.92; C2 0.13 1.22 1.54; C3 0.26 1.71 2.94; H4 -0.61 1.41 3.54; H5 1.16 1.28 3.40; H6 0.35 2.81 2.97; Ru(s) 1.26 -1.19 -0.24; Ru(s) 1.22 1.54 -0.22; Ru(s) -1.41 1.58 0.11; Ru(s) -1.40 -1.24 0.06"}, "run_times": ["a search for a fragment's poses with the learned potential PET-MAD (62 atoms): 537 s on 16 vCPUs (Intel Xeon).", "relaxations with a learned potential, and not DFT (62 atoms): 26 s on one shared H100.", "rev-vdW-DF2 relaxation of a slab, 4 runs (56 to 62 atoms): 27 to 196 s each on 16 vCPUs (AMD EPYC, Intel Xeon).", "rev-vdW-DF2 single point on a slab, with a search for lower electronic states, 3 runs (56 to 62 atoms): 19 to 218 s each on 16 vCPUs (AMD EPYC).", "r²SCAN+rVV10 single point on a slab, with a search for lower electronic states, 2 runs (56 to 62 atoms): 134 to 256 s each on 16 vCPUs (AMD EPYC, Intel Xeon).", "optB88-vdW single point on a slab, with a search for lower electronic states, 2 runs (56 to 62 atoms): 40 to 45 s each on 16 vCPUs (AMD EPYC).", "RPBE single point on a slab, with a search for lower electronic states, 2 runs (56 to 62 atoms): 39 to 65 s each on 16 vCPUs (AMD EPYC, Intel Xeon).", "rev-vdW-DF2 force constants of an adsorbate by finite differences in the DFT code (62 atoms): 573 s on 16 vCPUs (Intel Xeon)."]}